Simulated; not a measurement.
{"formula": "Ca2FePt2", "space_group": "Immm", "property": "electric field gradients and quadrupole couplings", "method": {"name": "r²SCAN", "program": "dft", "known_error": "These runs use the DFT code's usual PAW data, as the ground state did."}, "notes": ["The gradients are for atoms at rest. Vzz is the tensor's principal value of largest size. A coupling is the size of eQVzz/h, for the isotope's tabulated quadrupole moment Q (Stone, IAEA, INDC(NDS)-0833, 2021).", "Spin–orbit coupling is left out, which can move the gradients at and beside Pt. In our tests it moved some heavy elements' by next to nothing, and Bi's in Bi₂Se₃ by over half.", "We haven't compared a gradient at Pt with measurement, so the known error doesn't cover it.", "The gradients are those of the magnetic state, whose order, uneven filling of the orbitals or slight distortion can give a site a gradient or an asymmetry that the structure's symmetry forbids. Where it makes a site's atoms differ, the largest is given. An NQR line leaves out the hyperfine field of that order, which would split it.", "The remaining notes are on the crystal's structure and ground state.", "r²SCAN puts the magnetic metals Cr, Fe and Co too low in energy beside many of their compounds, so one that has been made can seem unstable, most of all where that element is among its competing phases.", "r²SCAN can give a metal moments that are too large, or that the real one lacks, and can choose the wrong order."], "caution": "Some of these results are doubtful; see the notes after them.", "structure": {"cell": {"a": 4.182, "b": 5.616, "c": 8.867}, "sites": [["Ca", "4i", 0, 0, 0.2982], ["Fe", "2b", 0, 0.5, 0.5], ["Pt", "4g", 0, 0.2613, 0]], "relaxed_in": "r²SCAN", "starting_structure": "a calculated one from the Alexandria database"}, "values": {"sites": {"Ca": {"Vzz_1e21_V_per_m2": -3.15, "asymmetry": 0.8, "isotope": "43Ca", "quadrupole_coupling_size_MHz": 3.11, "highest_NQR_line_MHz": 0.621}, "Fe": {"Vzz_1e21_V_per_m2": -4.83, "asymmetry": 0.16}, "Pt": {"Vzz_1e21_V_per_m2": -31.6, "asymmetry": 0.71, "Vzz_axis": "along b (towards a neighbouring Pt)"}}}, "ground_state": {"method": "r²SCAN", "program": "dft", "energy_above_hull_meV_per_atom": 49, "magnetic_order": "antiferromagnetic"}, "notes_on_the_results": {"notes": ["By Löwdin's projections in the DFT code, Pt's d orbitals hold 9.13 electrons, and dxy + dx²−y² − (dxz + dyz)/2 − dz² is +0.11, with z along the axis of Vzz. These counts move charge from anions to cations, so they compare only between sites with like neighbours, and to about 0.03 electron. A positive imbalance makes Vzz more positive, but uneven p orbitals, which aren't counted, often outweigh it.", "The gradient at Pt is what is left of large parts that cancel.", "At Ca and Fe, a coarser mesh of k-points may change the gradient by up to a quarter, or by 0.04 × 10²¹ V/m² where it is small."]}, "run_times": {"this_property": ["r²SCAN single point with electric field gradients (10 atoms, 1,890 k-points, spin-polarised): 92 s on 16 vCPUs (Intel Xeon).", "r²SCAN single point with electric field gradients on a coarser k-mesh as a check (10 atoms, 880 k-points, spin-polarised): 30 s on 16 vCPUs (Intel Xeon).", "r²SCAN single point (10 atoms, 432 k-points, spin-polarised): 75 s on 16 vCPUs (Intel Xeon).", "Together these used 53 vCPU-minutes."]}}